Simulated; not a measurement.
{"series": "Core levels after adsorption of NiCp2 on Ru(0001)", "what_changes": "how the surface is ended", "about": "These values are gathered from the members' own records, and the series may have further members that aren't given here. A pair of members is compared in the methods that have both. The methods disagree on it if two put it in opposite orders, each by more than any stated margin, and it's otherwise too close to tell if one is within that margin. Signs are counted likewise. A percentage is null where the mean size is within the margin. Agreement between methods doesn't show that they're right.", "quantities": [{"quantity": "Ni 2p3/2 binding energy from the Fermi level, in eV", "methods_and_checks": ["Plane-wave PAW DFT in VASP 6.6.1, as the difference of total energies with and without a core hole, corrected on a surface for the hole's periodic images. Each functional takes the same structure, which r²SCAN+rVV10 in our DFT code relaxed, mostly from a learned potential's proposal. Each element's binding energies are tied to one measured line, so the functionals' agreement on their size shows little, and it's their changes between members that test them. The runs have a frozen core, and on our test molecules r²SCAN's 2p shifts of Al, Si, P and S were on average 6 to 7% larger than all-electron PySCF's, by up to 0.6 eV, and some metals' were off by as large a share or more. A small shift whose initial- and final-state parts nearly cancel can be off by a larger one. A member with unlike atoms of an element gives the sort that its note names. Unless the quantity names an element, that atom can be of another element from one member to the next, as the one that binds comes first. Outside metals each face has its own zero, its vacuum level, so a change of binding energy between faces includes that of their potentials, and spectra wouldn't show it as it stands. Members can differ in their site and coverage, and their own records have the known errors."], "members": [{"member": "bare Ru(0001)", "note": "2p3/2 of Ni in NiCp2, bonded to 4 C, and to 3 Ru of the surface; its own record has a doubt; its sort is unchecked against measurements", "r²SCAN": 852.55, "RPBE": 852.55, "PBEsol": 852.57}, {"member": "Ru(0001), with a quarter layer of O in hcp hollows (2×2)", "note": "2p3/2 of Ni in NiCp2, bonded to 4 C, and to 3 Ru of the surface; its own record has a doubt; its sort is unchecked against measurements", "r²SCAN": 851.77, "RPBE": 851.79, "PBEsol": 851.82}], "agreement": {"margin": 0.1, "all methods": {"on_each_member's_sign": {"agree": 2, "disagree": 0}, "on_each_pair's_order": {"agree": 1, "disagree": 0}}, "RPBE against r²SCAN": {"on_each_member's_sign": {"agree": 2, "disagree": 0}, "on_each_pair's_order": {"agree": 1, "disagree": 0}, "mean_difference": 0.01, "mean_absolute_difference_as_percent_of_the_mean_size": 0.0, "mean_absolute_difference_in_changes_between_members_as_percent_of_their_mean_size": 2.6}, "PBEsol against r²SCAN": {"on_each_member's_sign": {"agree": 2, "disagree": 0}, "on_each_pair's_order": {"agree": 1, "disagree": 0}, "mean_difference": 0.035, "mean_absolute_difference_as_percent_of_the_mean_size": 0.0, "mean_absolute_difference_in_changes_between_members_as_percent_of_their_mean_size": 3.8}}}, {"quantity": "C 1s binding energy from the Fermi level, in eV", "methods_and_checks": ["Plane-wave PAW DFT in VASP 6.6.1, as the difference of total energies with and without a core hole, corrected on a surface for the hole's periodic images. Each functional takes the same structure, which r²SCAN+rVV10 in our DFT code relaxed, mostly from a learned potential's proposal. Each element's binding energies are tied to one measured line, so the functionals' agreement on their size shows little, and it's their changes between members that test them. The runs have a frozen core, and on our test molecules r²SCAN's 2p shifts of Al, Si, P and S were on average 6 to 7% larger than all-electron PySCF's, by up to 0.6 eV, and some metals' were off by as large a share or more. A small shift whose initial- and final-state parts nearly cancel can be off by a larger one. A member with unlike atoms of an element gives the sort that its note names. Unless the quantity names an element, that atom can be of another element from one member to the next, as the one that binds comes first. Outside metals each face has its own zero, its vacuum level, so a change of binding energy between faces includes that of their potentials, and spectra wouldn't show it as it stands. Members can differ in their site and coverage, and their own records have the known errors."], "members": [{"member": "bare Ru(0001)", "note": "1s of C in NiCp2, bonded to H and 2 C, and to 3 Ru of the surface; its own record has a doubt; its sort is unchecked against measurements", "r²SCAN": 284.64, "RPBE": 284.64, "PBEsol": 284.74}, {"member": "Ru(0001), with a quarter layer of O in hcp hollows (2×2)", "note": "1s of C in NiCp2, bonded to H and 2 C, and to Ru of the surface; its own record has a doubt; its sort is unchecked against measurements", "r²SCAN": 283.31, "RPBE": 283.37, "PBEsol": 283.47}], "agreement": {"margin": 0.1, "all methods": {"on_each_member's_sign": {"agree": 2, "disagree": 0}, "on_each_pair's_order": {"agree": 1, "disagree": 0}}, "RPBE against r²SCAN": {"on_each_member's_sign": {"agree": 2, "disagree": 0}, "on_each_pair's_order": {"agree": 1, "disagree": 0}, "mean_difference": 0.03, "mean_absolute_difference_as_percent_of_the_mean_size": 0.0, "mean_absolute_difference_in_changes_between_members_as_percent_of_their_mean_size": 4.5}, "PBEsol against r²SCAN": {"on_each_member's_sign": {"agree": 2, "disagree": 0}, "on_each_pair's_order": {"agree": 1, "disagree": 0}, "mean_difference": 0.13, "mean_absolute_difference_as_percent_of_the_mean_size": 0.0, "mean_absolute_difference_in_changes_between_members_as_percent_of_their_mean_size": 4.5}}}, {"quantity": "shift from the substrate's own line, of a surface atom that the species has changed, in eV", "methods_and_checks": ["Plane-wave PAW DFT in VASP 6.6.1, as the difference of total energies with and without a core hole, corrected on a surface for the hole's periodic images. Each functional takes the same structure, which r²SCAN+rVV10 in our DFT code relaxed, mostly from a learned potential's proposal. Each element's binding energies are tied to one measured line, so the functionals' agreement on their size shows little, and it's their changes between members that test them. The runs have a frozen core, and on our test molecules r²SCAN's 2p shifts of Al, Si, P and S were on average 6 to 7% larger than all-electron PySCF's, by up to 0.6 eV, and some metals' were off by as large a share or more. A small shift whose initial- and final-state parts nearly cancel can be off by a larger one. A member with unlike atoms of an element gives the sort that its note names. Unless the quantity names an element, that atom can be of another element from one member to the next, as the one that binds comes first. Outside metals each face has its own zero, its vacuum level, so a change of binding energy between faces includes that of their potentials, and spectra wouldn't show it as it stands. Members can differ in their site and coverage, and their own records have the known errors."], "members": [{"member": "bare Ru(0001)", "note": "3d5/2 of surface Ru bonded to 9 Ru, and to 2 C of the species; its own record has a doubt; its sort is unchecked against measurements", "r²SCAN": -0.3, "RPBE": -0.28, "PBEsol": -0.26}, {"member": "Ru(0001), with a quarter layer of O in hcp hollows (2×2)", "note": "3d5/2 of surface Ru bonded to 9 Ru, and to C of the species; its own record has a doubt; its sort is unchecked against measurements", "r²SCAN": -0.43, "RPBE": -0.4, "PBEsol": -0.38}], "agreement": {"margin": 0.1, "all methods": {"on_each_member's_sign": {"agree": 2, "disagree": 0}, "on_each_pair's_order": {"agree": 1, "disagree": 0}}, "RPBE against r²SCAN": {"on_each_member's_sign": {"agree": 2, "disagree": 0}, "on_each_pair's_order": {"agree": 1, "disagree": 0}, "mean_difference": 0.025, "mean_absolute_difference_as_percent_of_the_mean_size": 6.8, "mean_absolute_difference_in_changes_between_members_as_percent_of_their_mean_size": 7.7}, "PBEsol against r²SCAN": {"on_each_member's_sign": {"agree": 2, "disagree": 0}, "on_each_pair's_order": {"agree": 1, "disagree": 0}, "mean_difference": 0.045, "mean_absolute_difference_as_percent_of_the_mean_size": 12.3, "mean_absolute_difference_in_changes_between_members_as_percent_of_their_mean_size": 7.7}}}]}